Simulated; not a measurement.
{"formula": "Ca3HfSi2O9", "space_group": "P2_1/c", "property": "effective masses", "method": {"name": "r²SCAN without spin–orbit coupling or phonons, as the bare bands' conductivity masses, averaged over each edge's carriers at 300 K", "program": "The DFT code and BoltzTraP2 26.3.1", "known_error": "We have no test on bands as narrow as its holes', whose masses depend strongly on the functional, and whose real carriers often hop as small polarons, while in our tests the electrons' masses of 12 semiconductors were 8% off HSE06's."}, "notes": ["A carrier's mass is the harmonic mean over directions.", "The distance to the next band is the least at one k-point, among the states within 0.1 eV of the edge.", "Coordinates of k are in the reciprocal axes of the conventional cell.", "The remaining notes are on the crystal's structure and ground state.", "The gap in r²SCAN is typically 20 to 30% too narrow, by our tests."], "values": {"electron_mass_mₑ": 0.68, "electron_masses_by_direction_mₑ": {"at 8° from [101]": 0.61, "along b": 0.71, "at 27° from a": 0.74}, "electron_density_of_states_mass_mₑ": 0.65, "effective_density_of_conduction_states_at_300_K_per_cm3": 1.3e+19, "conduction_bottom_at": "Γ", "distance_to_the_next_conduction_band_eV": 0.36, "hole_mass_mₑ": 5.5, "hole_masses_by_direction_mₑ": {"at 23° from the normal to the bc plane": 3.0, "at 12° from [10−1]": 9.3, "along b": 9.4}, "hole_density_of_states_mass_mₑ": 6.7, "effective_density_of_valence_states_at_300_K_per_cm3": 4.4e+20, "valence_top_at": "near k = (0.5, 0.22, 0)", "distance_to_the_next_valence_band_eV": 0.0}, "structure": {"cell": {"a": 7.362, "b": 10.143, "c": 10.417, "beta": 91.27}, "sites": [["Ca", "4e", 0.1184, 0.1695, 0.0868], ["Ca", "4e", 0.3641, 0.0789, 0.3885], ["Ca", "4e", 0.3728, 0.6954, 0.4007], ["Hf", "4e", 0.1216, 0.562, 0.1156], ["Si", "4e", 0.1681, 0.6233, 0.6828], ["Si", "4e", 0.4011, 0.1366, 0.8077], ["O", "4e", 0.0853, 0.0035, 0.2549], ["O", "4e", 0.0929, 0.112, 0.5113], ["O", "4e", 0.1054, 0.7346, 0.2393], ["O", "4e", 0.1441, 0.6131, 0.5302], ["O", "4e", 0.3034, 0.0016, 0.7619], ["O", "4e", 0.3402, 0.6088, 0.0161], ["O", "4e", 0.3558, 0.2328, 0.2235], ["O", "4e", 0.3794, 0.1691, 0.9574], ["O", "4e", 0.384, 0.607, 0.728]], "relaxed_in": "r²SCAN", "starting_structure": "a calculated one from the Materials Project"}, "ground_state": {"method": "r²SCAN", "program": "dft", "energy_above_hull_meV_per_atom": 0, "magnetic_order": "none"}, "run_times": {"this_property": ["r²SCAN single point with band energies, 6 runs (60 atoms, 12 k-points): from 14 s (bands at 1 k-point) to 5.3 min (bands at 320 k-points) on 16 vCPUs (AMD EPYC), summing to 15 min.", "BoltzTraP2, band interpolation and Boltzmann transport (60 atoms, 15 bands, 432 irreducible k-points): 4 s on 4 vCPUs (AMD EPYC).", "Together these used 4.0 vCPU-hours."]}}